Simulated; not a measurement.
{"formula": "LaRuSbO", "space_group": "P4/nmm", "property": "Bader charges", "method": {"name": "r²SCAN, with Bader's analysis of the density", "program": "our DFT code", "known_error": "In our tests on over 100 crystals, our DFT code's and VASP's mean charges of an element differed by 0.01 e in the median, and by about 0.3 e at most, in perchlorates, where our DFT code's match a calculation with all the electrons."}, "notes": ["A Bader charge is not an oxidation state: in a salt it's usually smaller, and in an alloy it also counts how the atoms share the space.", "Our own script averages the atoms' charges, and gives any maximum of the density on a bond between two like atoms of a non-metal or metalloid to those atoms.", "Electrons between the atoms, as in an electride, count as an atom's unless the density has a maximum there.", "The values leave out spin–orbit coupling."], "values": {"mean_charges_e": {"La": 2.0, "Ru": -0.44, "Sb": -0.2, "O": -1.36}, "mean_basin_volumes_Å3": {"La": 20.1, "Ru": 20.2, "Sb": 26.7, "O": 13.8}}, "structure": {"origin_choice": 2, "cell": {"a": 4.257, "c": 8.922}, "sites": [["La", "2c", 0.25, 0.25, 0.3727], ["Ru", "2a", 0.75, 0.25, 0], ["Sb", "2c", 0.25, 0.25, 0.8377], ["O", "2b", 0.75, 0.25, 0.5]], "relaxed_in": "r²SCAN", "starting_structure": "a calculated one from the Alexandria database"}, "ground_state": {"method": "r²SCAN", "program": "our DFT code", "energy_above_hull_meV_per_atom": 21, "magnetic_order": "none"}, "run_times": {"this_property": ["Our DFT code, r²SCAN single point with Bader charges (8 atoms, 512 k-points): 22 s on 4 vCPUs (AMD EPYC)."]}}